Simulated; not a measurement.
{"formula": "Na4HgSe3", "space_group": "Cc", "property": "orbital make-up of the electronic states", "method": {"name": "r²SCAN+rVV10, with Löwdin's projections of the states", "program": "our DFT code", "known_error": "In our tests on 61 crystals, our DFT code and VASP agreed within 0.05 eV on a centre and 1 point on a share nine times in ten, but another choice of orbitals often changes a share by 10 to 60% of itself, and typically moves a centre by 0.1 eV, or by 0.3 for an early metal's d and 0.7 for a metal's p."}, "notes": ["Our DFT code projects the states on free atoms' orbitals, made orthogonal by Löwdin's method, and our own script averages over energy, so counts and shares are approximate.", "A shell's centre is the mean energy of the middle 80% of its filled states, over all its element's atoms, and its marks are the means around their 10% and 90% points. Its count includes its share of the bonds, so a formally empty shell has one too.", "Energies are from the valence-band top, and states are counted down to −17 eV. A shell may have gaps between its marks, so its centre is a mean and needn't be a level. Weight in a distant band can pull a mark far out, and the centre too.", "The shares of the highest filled and the lowest empty state are means over any states that are degenerate with them. Those within 0.3 eV can differ, since a flatter band nearby can outweigh that state.", "These states are calculated without spin–orbit coupling, which would split Hg 5d and Se 4p.", "The remaining notes are on the crystal's structure and ground state.", "The gap in r²SCAN+rVV10 is typically 20 to 30% too narrow, by our tests."], "caution": "Some of these results are doubtful; see the notes after them.", "structure": {"cell": {"a": 14.759, "b": 7.005, "c": 9.568, "beta": 115.49}, "sites": [["Na", "4a", 0, 0.1551, 0], ["Na", "4a", 0.0657, 0.2928, 0.718], ["Na", "4a", 0.2201, 0.2265, 0.4833], ["Na", "4a", 0.3808, 0.2247, 0.8694], ["Hg", "4a", 0.2347, 0.3172, 0.1235], ["Se", "4a", 0.0665, 0.4849, 0.4592], ["Se", "4a", 0.2039, -0.0014, 0.2277], ["Se", "4a", 0.3972, 0.483, 0.1571]], "relaxed_in": "r²SCAN+rVV10", "starting_structure": "a calculated one from the Alexandria database"}, "values": {"filled_shells": {"Hg 5d": {"electrons_per_atom": 9.9, "centre_eV": -6.29, "lower_mark_eV": -6.4, "upper_mark_eV": -5.8}, "Se 4p": {"electrons_per_atom": 5.2, "centre_eV": -1.16, "lower_mark_eV": -2.9, "upper_mark_eV": -0.3}}, "shares_within_0.3_eV_of_the_valence_band_top_percent": {"Se 4p": 93, "Hg 5d": 4, "the rest": 3}, "shares_within_0.3_eV_of_the_conduction_band_bottom_percent": {"Se 4p": 27, "Hg 5d": 2, "the rest": 71}, "shares_of_the_highest_filled_state_percent": {"Se 4p": 93, "Hg 5d": 5, "the rest": 2}, "shares_of_the_lowest_empty_state_percent": {"Se 4p": 21, "Hg 5d": 2, "the rest": 78}}, "ground_state": {"method": "r²SCAN+rVV10", "program": "our DFT code", "energy_above_hull_meV_per_atom": 52, "magnetic_order": "none"}, "notes_on_the_results": {"notes": ["The rest of the states lies in shells that aren't named, such as most elements' outer s, or in no orbital, as between the atoms. At the conduction-band bottom it is so large that the named shells are a poor description. Most metals' empty p shells aren't projected on, so their neighbours' counts and shares take in part of that weight.", "The remaining notes are on the crystal's structure and ground state.", "The crystal's relaxation moved far from the starting structure."]}, "run_times": {"this_property": ["Our DFT code, r²SCAN+rVV10 single point with density of states (16 atoms, 48 k-points, 567-point k-mesh for the density of states): 2.0 min on 16 vCPUs (Intel Xeon)."]}}